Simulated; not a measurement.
{"formula": "Sc3MnC3", "space_group": "Cmcm", "property": "electric field gradients and quadrupole couplings", "method": {"name": "r²SCAN", "program": "dft", "known_error": "In our tests on 74 crystals, none a known magnet or with a U, 83 quadrupole couplings lay typically 10% from the measured ones, but small ones can be far off, and in four salts with nearly degenerate d orbitals Fe's Mössbauer splittings were mostly 1.6 to 3 times too large."}, "notes": ["The gradients are for atoms at rest. Vzz is the tensor's principal value of largest size. A coupling is the size of eQVzz/h, for the isotope's tabulated quadrupole moment Q (Stone, IAEA, INDC(NDS)-0833, 2021). A site's number counts its element's sites in the structure's order.", "The gradients are those of the magnetic state, whose order, uneven filling of the orbitals or slight distortion can give a site a gradient or an asymmetry that the structure's symmetry forbids. Where it makes a site's atoms differ, the largest is given. An NQR line leaves out the hyperfine field of that order, which would split it.", "The remaining notes are on the crystal's structure and ground state.", "r²SCAN can give a metal moments that are too large, or that the real one lacks, and can choose the wrong order."], "caution": "Some of these results are doubtful; see the notes after them.", "structure": {"cell": {"a": 8.112, "b": 9.675, "c": 4.7}, "sites": [["Sc", "4c", 0, 0.1085, 0.25], ["Sc", "8g", 0.2191, 0.3806, 0.25], ["Mn", "4c", 0, 0.6924, 0.25], ["C", "4c", 0, 0.8787, 0.25], ["C", "8g", 0.2066, 0.6235, 0.25]], "relaxed_in": "r²SCAN", "starting_structure": "a calculated one, made by putting other elements into a structure from the Materials Project or the Crystallography Open Database and relaxing it with the learned potential PET-OMat"}, "values": {"sites": {"Sc1": {"Vzz_1e21_V_per_m2": -2.09, "asymmetry": 0.91, "Vzz_axis": "along c (towards a neighbouring C)", "isotope": "45Sc", "quadrupole_coupling_size_MHz": 11.1, "highest_NQR_line_MHz": 2.17}, "Sc2": {"Vzz_1e21_V_per_m2": -2.62, "asymmetry": 0.8, "Vzz_axis": "along c (towards a neighbouring C)", "isotope": "45Sc", "quadrupole_coupling_size_MHz": 13.9, "highest_NQR_line_MHz": 2.78}, "Mn": {"Vzz_1e21_V_per_m2": -6.06, "asymmetry": 0.44, "isotope": "55Mn", "quadrupole_coupling_size_MHz": 48.3, "highest_NQR_line_MHz": 14.0}, "C1": {"Vzz_1e21_V_per_m2": 1.19, "asymmetry": 0.72}, "C2": {"Vzz_1e21_V_per_m2": -1.69, "asymmetry": 0.02}}}, "ground_state": {"method": "r²SCAN", "program": "dft", "energy_above_hull_meV_per_atom": 25, "magnetic_order": "antiferromagnetic"}, "notes_on_the_results": {"notes": ["At Mn, C1 and C2, a coarser mesh of k-points may change the gradient by up to a quarter, or by 0.04 × 10²¹ V/m² where it is small.", "Where the asymmetry is near 1, Vzz's sign and axis say little."]}, "run_times": {"this_property": ["r²SCAN single point with electric field gradients, 2 runs (14 atoms, spin-polarised): 63 s (512 k-points) and 2.4 min (1,000 k-points) on 16 vCPUs (AMD EPYC)."]}}